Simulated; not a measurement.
{"formula": "Ba2Ir3O9", "space_group": "I23", "property": "phonon spectrum", "method": {"name": "harmonic phonons by finite displacements in r²SCAN", "program": "The DFT code for the forces and phonopy 4.13 for the interpolation, with our own scripts for the force constants and sums", "known_error": "In our tests on crystals that r²SCAN makes magnetic metals, the highest optical frequency at Γ, without any longitudinal shift, was typically 4% from the measured one and at worst 19% (12 crystals), but it gave a stable ferromagnet (hcp Co) a large imaginary mode in two programs."}, "notes": ["The force constants are from frozen waves at 6 distinct wavevectors, on a superlattice that is at least 16 Å across.", "The k-mesh stands for a supercell 38 Å across, and not the 48 or more that we aim at in a metal, to keep within our limits on one calculation's memory and time.", "Its magnetic state has less symmetry than its space group, as has any distortion that comes with it, which can split modes, and where it makes two kinds of one named point, the softer is listed.", "The electrons are smeared by 0.15 eV, which weakens any anomaly that comes from the Fermi surface.", "The sums over the modes are given whether or not the crystal survives to each temperature, and leave out anharmonicity, thermal expansion, the electrons' part and the spins' part.", "The k-points can move a metal's low modes far: in our tests a denser mesh raised one by half in one metal, and made a large imaginary one real in another.", "The spectrum is that of this magnetic state, and weak moments that the real metal lacks could hide an instability.", "An instability that the Fermi surface causes between the calculated wavevectors could be missed, as could a weak one to a uniform strain.", "The Debye temperature is that of a Debye spectrum with the same mean frequency, and can lie far from the usual one, which rests on the sound waves.", "The dispersion's lines are in the reciprocal axes of the conventional cell, and run from Γ up to the wave that doubles the primitive cell. A point with * is interpolated, which is least sure for the lowest branches, and can make a real mode imaginary. The moments make some equivalent directions unlike. Each line is only one of those, and its indices don't say which.", "The values leave out spin–orbit coupling.", "The remaining notes are on the crystal's structure and ground state.", "Without a U, r²SCAN can turn an insulating oxide or halide with moments into a metal.", "The magnetic orders were compared without spin–orbit coupling, which is strong on Ir, and can change which is lowest.", "r²SCAN can give a metal moments that are too large, or that the real one lacks, and can choose the wrong order."], "caution": "Some of these results are doubtful; see the notes after them.", "values": {"has_imaginary_modes": false, "highest_frequency_cm-1": 666, "optical_frequencies_at_gamma_cm-1": [65, 66, 66, 70, 96, 97, 97, 106, 107, 108, 108, 110, 126, 126, 127, 148, 149, 151, 161, 162, 166, 170, 171, 172, 187, 228, 239, 242, 244, 244, 278, 284, 285, 288, 325, 331, 339, 351, 359, 361, 366, 366, 370, 378, 382, 408, 414, 416, 424, 430, 434, 448, 452, 454, 459, 461, 465, 506, 508, 517, 518, 524, 528, 529, 539, 552, 558, 564, 564, 617, 629, 631, 638, 642, 644, 647, 649, 653, 654, 660, 665], "frequencies_at_zone_boundary_cm-1": {"N": [47, 54, 57, 59, 61, 69, 76, 83, 87, 97, 99, 103, 106, 109, 111, 120, 123, 129, 131, 140, 149, 155, 165, 167, 172, 177, 183, 193, 210, 234, 239, 242, 245, 285, 286, 293, 295, 317, 320, 331, 344, 347, 350, 359, 362, 377, 386, 388, 403, 409, 420, 424, 429, 432, 445, 451, 454, 458, 465, 481, 492, 501, 509, 514, 522, 526, 529, 537, 539, 543, 551, 570, 628, 632, 634, 641, 643, 645, 649, 649, 656, 658, 658, 662], "H": [55, 56, 56, 66, 67, 68, 76, 82, 82, 83, 99, 100, 100, 114, 118, 118, 121, 121, 151, 151, 151, 166, 167, 167, 172, 173, 177, 198, 212, 242, 248, 249, 249, 282, 286, 287, 304, 306, 324, 336, 353, 358, 359, 364, 367, 374, 376, 377, 406, 414, 421, 425, 429, 442, 443, 448, 454, 462, 465, 467, 503, 505, 514, 523, 525, 531, 533, 539, 542, 558, 569, 571, 618, 628, 633, 640, 641, 642, 645, 652, 657, 658, 659, 666]}, "dispersion_cm-1": {"(ζ, 0, 0)": {"ζ = 0": [0, 0, 0, 65, 66, 66, 70, 96, 97, 97, 106, 107, 108, 109, 110, 126, 127, 127, 148, 149, 151, 161, 162, 165, 170, 171, 172, 187, 228, 239, 242, 243, 244, 278, 284, 285, 288, 325, 331, 339, 351, 359, 361, 366, 366, 370, 378, 382, 408, 414, 416, 424, 430, 434, 448, 452, 454, 459, 461, 465, 506, 508, 517, 518, 524, 528, 529, 539, 552, 558, 564, 564, 617, 629, 631, 638, 642, 644, 647, 649, 653, 655, 660, 665], "ζ = 1/2*": [37, 40, 57, 62, 65, 67, 85, 87, 91, 92, 92, 95, 105, 106, 114, 120, 127, 135, 144, 146, 146, 160, 163, 165, 169, 175, 182, 192, 212, 233, 238, 246, 247, 281, 282, 299, 304, 318, 326, 341, 350, 351, 359, 361, 364, 365, 378, 386, 405, 416, 419, 427, 430, 432, 438, 448, 451, 462, 464, 466, 503, 507, 515, 521, 525, 531, 532, 537, 544, 552, 567, 572, 618, 628, 638, 640, 643, 645, 649, 651, 653, 657, 659, 664], "ζ = 1": [55, 56, 56, 66, 67, 68, 76, 82, 82, 83, 99, 100, 100, 114, 118, 118, 121, 121, 151, 151, 151, 166, 167, 167, 172, 173, 177, 198, 212, 242, 248, 249, 249, 282, 286, 287, 304, 306, 324, 336, 353, 358, 359, 364, 367, 374, 376, 377, 406, 414, 421, 425, 429, 442, 443, 448, 454, 462, 465, 467, 503, 505, 514, 523, 525, 531, 533, 539, 542, 558, 569, 571, 618, 628, 633, 640, 641, 642, 645, 652, 657, 658, 659, 666]}, "(ζ, ζ, 0)": {"ζ = 0": [0, 0, 0, 65, 66, 66, 70, 96, 97, 97, 106, 107, 108, 109, 110, 126, 127, 127, 148, 149, 151, 161, 162, 165, 170, 171, 172, 187, 228, 239, 242, 243, 244, 278, 284, 285, 288, 325, 331, 339, 351, 359, 361, 366, 366, 370, 378, 382, 408, 414, 416, 424, 430, 434, 448, 452, 454, 459, 461, 465, 506, 508, 517, 518, 524, 528, 529, 539, 552, 558, 564, 564, 617, 629, 631, 638, 642, 644, 647, 649, 653, 655, 660, 665], "ζ = 1/4*": [26, 32, 48, 61, 64, 65, 80, 88, 92, 95, 100, 103, 109, 110, 113, 115, 125, 136, 142, 145, 146, 158, 164, 168, 170, 173, 179, 187, 216, 235, 238, 242, 245, 278, 285, 290, 302, 311, 327, 338, 347, 355, 357, 360, 365, 376, 378, 383, 403, 413, 419, 424, 429, 433, 443, 449, 453, 459, 460, 468, 500, 504, 514, 518, 524, 527, 533, 537, 543, 552, 557, 572, 617, 634, 635, 639, 642, 645, 647, 651, 653, 655, 659, 663], "ζ = 1/2": [47, 55, 57, 60, 61, 69, 76, 83, 87, 95, 98, 103, 105, 112, 113, 121, 122, 129, 130, 141, 146, 158, 159, 170, 172, 175, 185, 186, 202, 232, 237, 238, 245, 269, 293, 295, 297, 314, 327, 332, 347, 350, 351, 360, 361, 377, 380, 391, 398, 412, 421, 424, 425, 432, 441, 449, 449, 457, 459, 473, 491, 501, 515, 516, 524, 527, 534, 536, 541, 545, 551, 576, 616, 636, 639, 641, 643, 647, 649, 651, 653, 654, 658, 663]}, "(ζ, ζ, ζ)": {"ζ = 0": [0, 0, 0, 65, 66, 66, 70, 96, 97, 97, 106, 107, 108, 109, 110, 126, 127, 127, 148, 149, 151, 161, 162, 165, 170, 171, 172, 187, 228, 239, 242, 243, 244, 278, 284, 285, 288, 325, 331, 339, 351, 359, 361, 366, 366, 370, 378, 382, 408, 414, 416, 424, 430, 434, 448, 452, 454, 459, 461, 465, 506, 508, 517, 518, 524, 528, 529, 539, 552, 558, 564, 564, 617, 629, 631, 638, 642, 644, 647, 649, 653, 655, 660, 665], "ζ = 1/2*": [58, 59, 59, 60, 65, 71, 74, 75, 77, 101, 105, 106, 106, 115, 117, 118, 119, 123, 130, 131, 132, 163, 168, 168, 172, 173, 189, 191, 201, 226, 235, 241, 242, 273, 289, 301, 308, 323, 324, 326, 345, 350, 352, 352, 356, 379, 387, 389, 404, 407, 414, 424, 427, 427, 444, 447, 449, 459, 471, 479, 492, 500, 511, 519, 524, 527, 531, 533, 537, 542, 546, 570, 631, 632, 641, 641, 645, 646, 649, 652, 653, 657, 659, 662], "ζ = 1": [55, 56, 56, 66, 67, 68, 76, 82, 82, 83, 99, 100, 100, 114, 118, 118, 121, 121, 151, 151, 151, 166, 167, 167, 172, 173, 177, 198, 212, 242, 248, 249, 249, 282, 286, 287, 304, 306, 324, 336, 353, 358, 359, 364, 367, 374, 376, 377, 406, 414, 421, 425, 429, 442, 443, 448, 454, 462, 465, 467, 503, 505, 514, 523, 525, 531, 533, 539, 542, 558, 569, 571, 618, 628, 633, 640, 641, 642, 645, 652, 657, 658, 659, 666]}}, "density_of_states": {"bin_width_cm-1": 40, "percent_of_modes": [1, 8, 11, 6, 8, 3, 3, 5, 7, 5, 7, 7, 5, 8, 1, 4, 10]}, "mean_frequency_cm-1": 343, "mean_frequency_by_element_cm-1": {"Ba": 96, "Ir": 194, "O": 448}, "debye_temperature_of_the_mean_frequency_K": 658, "widest_gap_cm-1": 39, "branch_groups": [{"branches": 33, "range_cm-1": [0, 250], "kinetic_energy_percent": {"Ir": 45, "Ba": 36, "O": 19}}, {"branches": 39, "range_cm-1": [269, 577], "kinetic_energy_percent": {"O": 92}}, {"branches": 12, "range_cm-1": [616, 666], "kinetic_energy_percent": {"O": 97}}], "zero_point_energy_meV_per_atom": 63.8, "vibrational_free_energy_meV_per_atom": {"50 K": 63, "100 K": 61, "200 K": 50, "298 K": 32, "600 K": -60, "1000 K": -239}, "vibrational_entropy_J_per_K_mol_atoms": {"50 K": 2.1, "100 K": 6.3, "200 K": 14.5, "298 K": 21.4, "600 K": 36.5, "1000 K": 48.7}, "isochoric_heat_capacity_J_per_K_mol_atoms": {"50 K": 4.0, "100 K": 8.4, "200 K": 15.4, "298 K": 19.3, "600 K": 23.2, "1000 K": 24.3}, "isochoric_specific_heat_at_298_K_J_per_g_K": 0.271, "mean_on_site_force_constant_N_per_m": {"Ba": 90, "Ir": 613, "O": 210}, "rms_displacement_along_one_axis_at_298_K_Å": {"Ba": 0.096, "Ir": 0.059, "O": 0.081}, "rms_displacement_along_one_axis_at_0_K_Å": {"Ba": 0.039, "Ir": 0.026, "O": 0.054}}, "structure": {"cell": {"a": 9.455}, "sites": [["Ba", "8c", 0.1893, 0.1893, 0.1893], ["Ir", "12e", 0.3435, 0.5, 0], ["O", "12d", 0.3594, 0, 0], ["O", "24f", 0.0154, 0.3433, 0.7053]], "relaxed_in": "r²SCAN", "starting_structure": "a calculated one from the Materials Project"}, "ground_state": {"method": "r²SCAN", "program": "dft", "energy_above_hull_meV_per_atom": 0, "magnetic_order": "antiferromagnetic"}, "notes_on_the_results": {"notes": ["The zone's boundary is listed only where a wave doubles the cell. The softest mode there has 46% of its kinetic energy on Ir, 41% on Ba and 13% on O, and moves the atoms mostly across the wavevector. Ba moves furthest.", "It's calculated as a metal, without LO–TO splitting, so if the real crystal has a gap, the top of each band of modes may be too low.", "The forces are those of its calculated antiferromagnetic order at 0 K.", "The remaining notes are on the crystal's structure and ground state.", "In its magnetic order, a distortion shifts atoms by up to 0.02 Å, which is averaged out in the structure that is given.", "Spin–orbit coupling takes the ground state's density of states at the Fermi level from 0.33 to 0.49 per eV per atom.", "Spin–orbit coupling takes the ground state's largest spin moment from 0.42 to 0.13 μB."]}, "run_times": {"this_property": ["r²SCAN single point, 386 runs (spin-polarised): from 84 s (56 atoms, 64 k-points) to 6.5 min (112 atoms, 32 k-points) on 16 vCPUs (AMD EPYC), summing to 25 h.", "phonopy, phonon spectrum and thermal properties from given force constants (28 atoms): 3 s on 4 vCPUs (AMD EPYC).", "phonopy, phonon density of states from given force constants (28 atoms): 2 s on 4 vCPUs (Intel Xeon).", "phonopy, phonon dispersion from given force constants (28 atoms): 1 s on 4 vCPUs (Intel Xeon).", "Together these used 396 vCPU-hours."]}}